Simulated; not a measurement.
{"formula": "Hf2Ag", "space_group": "I4/mmm", "property": "electric field gradients and quadrupole couplings", "method": {"name": "r²SCAN", "program": "dft", "known_error": "In our tests on 74 crystals, 83 quadrupole couplings of various elements lay typically 10% from the measured ones, and within 25% four times in five, though small ones can be far off."}, "notes": ["The gradients are for atoms at rest. Vzz is the tensor's principal value of largest size. A coupling is the size of eQVzz/h, for the isotope's tabulated quadrupole moment Q (Stone, IAEA, INDC(NDS)-0833, 2021).", "Spin–orbit coupling is left out, which can move the gradients at and beside Hf. In our tests it moved some heavy elements' by next to nothing, and Bi's in Bi₂Se₃ by over half."], "caution": "Some of these results are doubtful; see the notes after them.", "values": {"sites": {"Hf": {"Vzz_1e21_V_per_m2": 3.59, "asymmetry": 0.0, "Vzz_axis": "along c", "isotope": "177Hf", "quadrupole_coupling_size_MHz": 292, "highest_NQR_line_MHz": 62.7}, "Ag": {"Vzz_1e21_V_per_m2": -6.78, "asymmetry": 0.0}}}, "structure": {"cell": {"a": 3.206, "c": 11.943}, "sites": [["Hf", "4e", 0, 0, 0.3353], ["Ag", "2a", 0, 0, 0]], "relaxed_in": "r²SCAN", "starting_structure": "a calculated one from the Materials Project"}, "ground_state": {"method": "r²SCAN", "program": "dft", "energy_above_hull_meV_per_atom": 0, "magnetic_order": "none"}, "notes_on_the_results": {"notes": ["At Ag, a coarser mesh of k-points may change the gradient by up to a quarter, or by 0.04 × 10²¹ V/m² where it is small."]}, "run_times": {"this_property": ["r²SCAN single point with electric field gradients (3 atoms, 18,000 k-points): 17 s on 16 vCPUs (Intel Xeon).", "r²SCAN single point with electric field gradients (3 atoms, 6,561 k-points): 15 s on 4 vCPUs (AMD EPYC).", "Together these used 5.5 vCPU-minutes."]}}